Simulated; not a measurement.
{"reaction": "GeCl4 + HF → GeFCl3 + HCl", "what": "Exchange of Cl in germanium tetrachloride with HF, in the gas", "about": "Each species is calculated as one uncharged molecule in vacuum, in its lowest form found, whatever its form in a real solid, liquid or vapour. Molecules are chosen to fill series, and some have never been made.", "series": ["Exchange of Cl in MCl4 with HF, in the gas", "Exchange of X in GeX4 with HF, in the gas", "Exchange of Cl in GeCl4 with a co-reactant, in the gas"], "method": {"program": "The DFT code, in Gaussian basis sets, with all electrons and scalar relativity (X2C).", "structures": "Shapes, conformers and spins were searched with the learned potential OrbMol-v2. The lowest few of each spin were then relaxed in PBE0-D3(BJ), which also gave the harmonic vibrations. That used x2c-TZVPPall on C and H, and the energies' basis on other atoms.", "energies": "Single points on those structures, each with a search for lower electronic states, in x2c-TZVPPall (quadruple zeta from K on) with added diffuse functions, and with no counterpoise correction. Open shells are unrestricted, and so is a singlet where that lowers it. Each species has the spin that is lowest in ωB97M-V, which is the main method. ωB97M(2) is a double hybrid.", "CCSD(T)": "On restricted Hartree–Fock orbitals, in x2c-TZVPPall, plus MP2's change on going to x2c-QZVPPall with added diffuse functions. Hf to Hg instead have cc-pwCVTZ-PP and cc-pwCVQZ-PP, with core potentials. The valence is correlated, with any shells just under it, and the rest is frozen. It isn't extrapolated to a complete basis.", "thermal_terms": "An ideal gas at 1 bar, of rigid rotors with PBE0-D3(BJ)'s unscaled harmonic vibrations. The entropy of modes under about 100 cm⁻¹ is damped by Grimme's formula. Only one conformer counts, so entropies and free energies of floppy molecules are rough. All the methods share these terms, and the spin–orbit shift.", "charges_and_bond_orders": "Intrinsic charges and spin populations come from the DFT code's own form of intrinsic atomic orbitals, and bond orders are Wiberg–Mayer indices in similar orbitals.", "spin_orbit_coupling": "Only degenerate radicals' first-order lowering is counted, from their PBE0 orbitals, or for a free atom from the DFT code's built-in PBE atom."}, "check_against_measurements": "On 30 measured exchange enthalpies (nearly all the mean, per ligand, of replacing all of a centre's halides, methyls or hydrides with HF or water), ωB97M-V is off by a mean of 5 kJ/mol (11%), and passes the marks that were set beforehand. Its changes between like molecules are 19% off, and 58 of the 58 clear ones have the right sign. The other methods' mean errors are PBE0-D3(BJ) 15% on 32, r²SCAN-D4 10% on 32, ωB97M(2) 9.7%, CCSD(T) 7.6%. Cases that the two ωB97M functionals were probably fitted to don't count for those.", "check_of_the_search": "Of 139 random reactions that were searched again, with 2.5 times the effort and other random starts, 0 of 263 species and 2 of 32 saddles came out over 4 kJ/mol lower. The largest fall in a barrier was 41 kJ/mol (13%). The reaction enthalpies moved by a mean of 0.1 kJ/mol (0.04%). That leaves out 1 whose repeat hadn't ended.", "products_less_reactants": {"enthalpy_at_298_K_kJ_per_mol": {"ωB97M-V": 4.4, "PBE0-D3(BJ)": 11.2, "r²SCAN-D4": 0.9, "ωB97M(2)": 3.5, "CCSD(T)": 6.9}, "agreement": "The 5 values leave its sign open, as at least one is within 4 kJ/mol of zero. They span 10 kJ/mol, or 233% of ωB97M-V's.", "its_parts_kJ_per_mol": {"ωB97M-V electronic energy": 9.7, "spin–orbit shift": 0.0, "PBE0-D3(BJ) zero-point energy": -4.3, "heating to 298 K": -1.0}, "PBE0-D3(BJ)_entropy_at_298_K_J_per_mol_K": 14, "ωB97M-V_Gibbs_energy_at_1_bar_kJ_per_mol": {"298 K": 0, "500 K": -3, "700 K": -5}, "D3(BJ)_dispersion's_part_of_PBE0's_value_kJ_per_mol": 4.5}, "barrier": {"path": "One step, in the reactant's spin, in which one molecule of the co-reactant binds to the centre, and passes a hydrogen to the leaving ligand's donor atom. No other mechanism was searched, and one may be faster. Any complex of the two reactants isn't calculated here. Where a Lewis acid meets a base such as NH3 or H2O, the barrier from their complex can be higher by 100 kJ/mol or more.", "search": "It's the lowest found in 16 tries with the learned potential OrbMol-v2, refined in PBE0-D3(BJ). It was followed downhill to both sides in PBE0-D3(BJ) too.", "check_against_measurements": "This kind of step is unchecked, as the check had no such case. A check on 9 measured activation energies (of β-hydride elimination from alkyls of B, Al and Ga, and of the decay of SiH4, Si2H6 and GeH4) missed its marks, as only 5 gave a saddle in PBE0. With ωB97M-V added for such saddles, 9 of the same cases give one, and ωB97M-V is off by a mean of 10 kJ/mol (6.3%), and most on Si2H6, whose saddle lies under its products. Its changes between like molecules are 83% off, and too few are clear for a verdict.", "from_the_separate_reactants_to_the_saddle_without_tunnelling": {"enthalpy_at_298_K_kJ_per_mol": {"ωB97M-V": 112.0, "PBE0-D3(BJ)": 107.9, "r²SCAN-D4": 94.2, "ωB97M(2)": 119.8, "CCSD(T)": 127.7}, "agreement": "The 5 values agree on its sign. They span 33 kJ/mol, or 30% of ωB97M-V's.", "its_parts_kJ_per_mol": {"ωB97M-V electronic energy": 119.3, "spin–orbit shift": 0.0, "PBE0-D3(BJ) zero-point energy": -2.1, "heating to 298 K": -5.2}, "PBE0-D3(BJ)_entropy_at_298_K_J_per_mol_K": -128, "ωB97M-V_Gibbs_energy_at_1_bar_kJ_per_mol": {"298 K": 150, "500 K": 177, "700 K": 205}, "D3(BJ)_dispersion's_part_of_PBE0's_value_kJ_per_mol": -5.2}, "saddle_in_PBE0-D3(BJ)": {"imaginary_wavenumber_cm⁻¹": 383, "breaking": [{"bond": "F–H", "length_Å": 1.1, "order": 0.4}, {"bond": "Ge–Cl", "length_Å": 2.502, "order": 0.42}], "forming": [{"bond": "Cl–H", "length_Å": 1.589, "order": 0.43}, {"bond": "Ge–F", "length_Å": 1.963, "order": 0.35}], "moving_hydrogen's_intrinsic_charge_e": 0.38, "centre's_intrinsic_charge_e": 1.14, "atoms_Å": "Ge 0.000 0.000 0.000; Cl -0.513 1.267 -1.612; Cl -1.919 0.901 1.328; Cl 2.060 -0.423 -0.391; Cl -0.836 -1.939 0.105; F 0.603 0.850 1.663; H -0.447 1.077 1.900"}}, "rates": {"method": "Transition-state theory for this one path, with no tunnelling or recrossing, for a free precursor molecule in 100 Pa of the co-reactant. It's capped where the step or its reverse would outrun the collisions of hard spheres 5 Å across. Where the two bind by over about 90 kJ/mol, most of the precursor can be held as their complex, and reacts more slowly than this. It's the forward rate alone, in the high-pressure limit, so a small molecule at a reactor's pressure can be far slower, and a surface far faster. The rates aren't checked against measurements, and an error of 10 kJ/mol changes one 8-fold at 300 °C. The methods share their entropies, whose error can be tenfold too, and isn't in the spread.", "200 °C": {"log10_of_the_rate_per_s": {"ωB97M-V": -9.2, "PBE0-D3(BJ)": -8.7, "r²SCAN-D4": -7.2, "ωB97M(2)": -10.0, "CCSD(T)": -10.9}, "spread_across_methods_in_powers_of_ten": 3.7, "in_ωB97M-V": {"set_by": "the saddle", "ΔH_kJ_per_mol": 111, "log10_of_the_prefactor_of_exp(−ΔH/RT)_per_s": 3.1}}, "300 °C": {"log10_of_the_rate_per_s": {"ωB97M-V": -7.0, "PBE0-D3(BJ)": -6.6, "r²SCAN-D4": -5.4, "ωB97M(2)": -7.7, "CCSD(T)": -8.4}, "spread_across_methods_in_powers_of_ten": 3.0, "in_ωB97M-V": {"set_by": "the saddle", "ΔH_kJ_per_mol": 111, "log10_of_the_prefactor_of_exp(−ΔH/RT)_per_s": 3.1}}, "400 °C": {"log10_of_the_rate_per_s": {"ωB97M-V": -5.4, "PBE0-D3(BJ)": -5.1, "r²SCAN-D4": -4.1, "ωB97M(2)": -6.0, "CCSD(T)": -6.7}, "spread_across_methods_in_powers_of_ten": 2.6, "in_ωB97M-V": {"set_by": "the saddle", "ΔH_kJ_per_mol": 111, "log10_of_the_prefactor_of_exp(−ΔH/RT)_per_s": 3.2}}}, "species": [{"species": "GeCl4", "name": "germanium tetrachloride", "formula": "Cl4Ge", "spin": "singlet", "starts_relaxed": {"by the learned potential": 16, "by DFT, until clearly higher": 3}, "in_PBE0-D3(BJ)": {"bonds_to_the_centre": [{"ligand": "Cl", "count": 4, "distances_Å": {"Ge–Cl": 2.113}, "bond_order": 0.9, "relaxed_force_constant_N_per_m": 276, "ligand's_intrinsic_charge_e": -0.26}], "angles_degrees": {"Cl–Ge–Cl": [109, 110]}, "centre's_charge_e": {"intrinsic": 1.03, "Bader": 1.99}, "dipole_moment_D": 0.0, "highest_filled_level_eV": -9.67, "orbital_gap_eV": 7.15, "zero_point_energy_kJ_per_mol": 15.0, "entropy_at_298_K_J_per_mol_K": 348, "strongest_harmonic_infrared_bands_[cm⁻¹,km/mol]": [[167, 23], [456, 248]], "atoms_Å": "Ge 0.000 0.000 0.000; Cl -0.201 1.581 -1.387; Cl -1.105 0.449 1.744; Cl 2.038 -0.244 0.501; Cl -0.732 -1.786 -0.858"}}, {"species": "HF", "name": "hydrogen fluoride", "formula": "HF", "smiles": "F", "spin": "singlet"}, {"species": "GeFCl3", "name": "trichlorofluorogermane", "formula": "Cl3FGe", "spin": "singlet", "starts_relaxed": {"by the learned potential": 16, "by DFT, until clearly higher": 3}, "in_PBE0-D3(BJ)": {"bonds_to_the_centre": [{"ligand": "F", "count": 1, "distances_Å": {"Ge–F": 1.706}, "bond_order": 0.66, "relaxed_force_constant_N_per_m": 479, "ligand's_intrinsic_charge_e": -0.52}, {"ligand": "Cl", "count": 3, "distances_Å": {"Ge–Cl": 2.103}, "bond_order": 0.92, "relaxed_force_constant_N_per_m": 289, "ligand's_intrinsic_charge_e": -0.26}], "angles_degrees": {"Cl–Ge–Cl": [111], "Cl–Ge–F": [108]}, "centre's_charge_e": {"intrinsic": 1.28, "Bader": 2.17}, "dipole_moment_D": 0.96, "highest_filled_level_eV": -9.83, "orbital_gap_eV": 7.48, "zero_point_energy_kJ_per_mol": 17.6, "entropy_at_298_K_J_per_mol_K": 349, "strongest_harmonic_infrared_bands_[cm⁻¹,km/mol]": [[169, 4], [213, 39], [411, 5], [470, 191], [735, 84]], "atoms_Å": "Ge 0.000 0.000 0.000; F -1.631 -0.483 0.132; Cl 0.598 0.740 1.875; Cl 0.105 1.492 -1.478; Cl 1.122 -1.693 -0.545"}}, {"species": "HCl", "name": "hydrogen chloride", "formula": "HCl", "smiles": "Cl", "spin": "singlet"}], "run_times": ["search over shapes, conformers and spins, with the learned potential OrbMol-v2, 4 runs (2 to 5 atoms): 9 to 19 s each on 4 vCPUs (AMD EPYC).", "PBE0-D3(BJ) relaxations and vibrations, in the DFT code, 4 runs (2 to 5 atoms): 4 to 197 s each on 4 vCPUs (AMD EPYC).", "single points in four functionals, with PBE0's charges and bond orders, in the DFT code, 5 runs (2 to 7 atoms): 8 to 77 s each on 4 vCPUs (AMD EPYC).", "CCSD(T) in a triple-zeta basis, and MP2 in a quadruple-zeta one, in the DFT code, 2 runs (5 atoms): 21 to 29 s each on 8 vCPUs (AMD EPYC).", "CCSD(T) in a triple-zeta basis, and MP2 in a quadruple-zeta one, in the DFT code, 2 runs (2 atoms): 3 s each on 4 vCPUs (AMD EPYC).", "search for the saddle point, with the learned potential OrbMol-v2 (7 atoms): 66 s on 4 vCPUs (AMD EPYC).", "PBE0-D3(BJ) saddle search and vibrations, in the DFT code (7 atoms): 453 s on 4 vCPUs (AMD EPYC).", "CCSD(T) in a triple-zeta basis, and MP2 in a quadruple-zeta one, in the DFT code (7 atoms): 38 s on 16 vCPUs (AMD EPYC)."]}